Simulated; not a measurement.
{"formula": "La2Co4AlGe3", "space_group": "P-4m2", "property": "altermagnetism and spin splitting", "method": {"name": "r²SCAN", "program": "dft", "known_error": "Its classing of a given order agreed with a second analysis for all 137 antiferromagnets in our tests, so it is as sure as the calculated order and structure."}, "notes": ["The remaining notes are on the crystal's structure and ground state.", "r²SCAN puts the magnetic metals Cr, Fe and Co too low in energy beside many of their compounds, so one that has been made can seem unstable, most of all where that element is among its competing phases.", "r²SCAN can give a metal moments that are too large, or that the real one lacks, and can choose the wrong order."], "caution": "The crystal's structure or ground state is in some doubt; see the notes after the results.", "values": {"is_altermagnet": false, "largest_spin_moment_within_a_sphere_μB": 1.48}, "structure": {"cell": {"a": 4.131, "c": 10.119}, "sites": [["La", "2g", 0, 0.5, 0.2514], ["Co", "1a", 0, 0, 0], ["Co", "1b", 0.5, 0.5, 0], ["Co", "2g", 0, 0.5, 0.6304], ["Al", "1c", 0.5, 0.5, 0.5], ["Ge", "1d", 0, 0, 0.5], ["Ge", "2g", 0, 0.5, 0.8742]], "relaxed_in": "r²SCAN", "starting_structure": "a guess, made by putting other elements into a known structure and scaling its cell"}, "ground_state": {"method": "r²SCAN", "program": "dft", "energy_above_hull_meV_per_atom": 131, "magnetic_order": "antiferromagnetic"}, "notes_on_the_results": {"notes": ["In the calculated order, spins are opposed in half of the Co1–Co2 pairs at 2.92 Å and in half of the Co3–Co3 pairs at 3.94 Å. An element's sites are numbered as they come in the structure. The real crystal's pattern can be another.", "It isn't an altermagnet, since a translation takes one spin's atoms to the other's, which makes the two spins' bands the same at every k-point. None of the orders that were searched is one.", "The remaining notes are on the crystal's structure and ground state.", "In its magnetic order, a distortion strains the crystal by up to 0.5% and shifts atoms by up to 0.02 Å, which is averaged out in the structure that is given."]}}